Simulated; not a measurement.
{"formula": "Li2AuVO2", "space_group": "P-3m1", "property": "Mössbauer parameters", "of": {"nucleus": "197Au"}, "method": {"name": "r²SCAN", "program": "dft", "known_error": "Those of linear gold(I) were 11 to 38% too small, and those of square-planar gold(III) up to 1.9 mm/s off, most of all where the measured one is near zero. These runs use the DFT code's usual PAW data, as the ground state did."}, "notes": ["The hyperfine field rests on the calculated magnetic order, leaves out its orbital and dipolar parts, which can be as large, and isn't given as a value. It has hardly been tested at this nucleus, and may be several times off.", "Spin–orbit coupling is left out, which can move the gradients at and beside Au. In our tests it moved some heavy elements' by next to nothing, and Bi's in Bi₂Se₃ by over half.", "The gradients are those of the magnetic state, whose order, uneven filling of the orbitals or slight distortion can give a site a gradient or an asymmetry that the structure's symmetry forbids.", "The remaining notes are on the crystal's structure and ground state.", "Without a U, r²SCAN can turn an insulating oxide or halide with moments into a metal.", "r²SCAN can give a metal moments that are too large, or that the real one lacks, and can choose the wrong order."], "caution": "The crystal's structure or ground state is in some doubt; see the notes after the results.", "structure": {"cell": {"a": 2.881, "c": 18.426}, "sites": [["Li", "1a", 0, 0, 0], ["Li", "1b", 0, 0, 0.5], ["Li", "2d", "1/3", "2/3", 0.245], ["Au", "2d", "1/3", "2/3", 0.8844], ["V", "2d", "1/3", "2/3", 0.6318], ["O", "2c", 0, 0, 0.3026], ["O", "2d", "1/3", "2/3", 0.4297]], "relaxed_in": "r²SCAN", "starting_structure": "a calculated one, made by putting other elements into a structure from the Materials Project or the Crystallography Open Database and relaxing it with the learned potential PET-OMat"}, "values": {"sites": {"Au": {"isomer_shift_mm_per_s": null, "quadrupole_splitting_mm_per_s": 4.04, "Vzz_1e21_V_per_m2": 38.1, "asymmetry": 0.01, "Vzz_axis": "along c", "contact_hyperfine_field_T": null}}}, "ground_state": {"method": "r²SCAN", "program": "dft", "energy_above_hull_meV_per_atom": 60, "magnetic_order": "antiferromagnetic"}, "notes_on_the_results": {"notes": ["The parameters are for atoms at rest. Velocities are for the γ ray of 77.3 keV. The splitting has the sign of eQVzz, for the ground level's tabulated quadrupole moment Q of +547 mb (Stone, IAEA, INDC(NDS)-0833, 2021).", "At Au the isomer shift comes out as +2.25 mm/s.", "At Au the calculation gives a contact hyperfine field of size 0.3 T.", "By Löwdin's projections in the DFT code, Au's d orbitals hold 9.79 electrons, and dxy + dx²−y² − (dxz + dyz)/2 − dz² is −0.02, with z along the axis of Vzz. These counts move charge from anions to cations, so they compare only between sites with like neighbours, and to about 0.03 electron. A positive imbalance makes Vzz more positive, but uneven p orbitals, which aren't counted, often outweigh it.", "The isomer shift is against a source in Pt, from the density at the nucleus by a straight line that is fitted to the measured shifts of 12 sites. It misses those by nearly a fifth of their range, so the shift isn't given as a value.", "The remaining notes are on the crystal's structure and ground state.", "In its magnetic order, a distortion strains the crystal by up to 0.8% and shifts atoms by up to 0.06 Å, which is averaged out in the structure that is given."]}, "run_times": {"this_property": ["r²SCAN single point with electric field gradients (24 atoms, 768 k-points, spin-polarised): 3.7 min on 16 vCPUs (Intel Xeon).", "r²SCAN single point with electric field gradients on a coarser k-mesh as a check (24 atoms, 384 k-points, spin-polarised): 2.5 min on 16 vCPUs (Intel Xeon).", "r²SCAN single point (24 atoms, 384 k-points, spin-polarised): 27 s on 16 vCPUs (AMD EPYC).", "Together these used 1.8 vCPU-hours."]}}